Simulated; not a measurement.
{"reaction": "CuCp(C2H4) → CuCp + C2H4", "what": "Loss of C2H4 from (cyclopentadienyl)(ethylene)copper as a neutral molecule, in the gas", "ligands": {"Cp": "cyclopentadienyl", "C2H4": "ethylene"}, "about": "Each species is calculated as one uncharged molecule in vacuum, in its lowest form found, whatever its form in a real solid, liquid or vapour. Molecules are chosen to fill series, and some have never been made.", "series": ["Loss of L from CuCpL as a neutral molecule, in the gas", "Loss of C2H4 from Cu(C2H4)Z as a neutral molecule, in the gas"], "method": {"program": "The DFT code, in Gaussian basis sets, with all electrons and scalar relativity (X2C).", "structures": "Shapes, conformers and spins were searched with the learned potential OrbMol-v2. The lowest few of each spin were then relaxed in PBE0-D3(BJ), which also gave the harmonic vibrations. That used x2c-TZVPPall on C and H, and the energies' basis on other atoms.", "energies": "Single points on those structures, each with a search for lower electronic states, in x2c-TZVPPall (quadruple zeta from K on) with added diffuse functions, and with no counterpoise correction. Open shells are unrestricted, and so is a singlet where that lowers it. Each species has the spin that is lowest in ωB97M-V, which is the main method. ωB97M(2) is a double hybrid. Its second-order term can fail badly for a partly filled d shell, above all in the first row.", "CCSD(T)": "On restricted Hartree–Fock orbitals, in x2c-TZVPPall, plus MP2's change on going to x2c-QZVPPall with added diffuse functions. Hf to Hg instead have cc-pwCVTZ-PP and cc-pwCVQZ-PP, with core potentials. The valence is correlated, with any shells just under it, and the rest is frozen. It isn't extrapolated to a complete basis.", "thermal_terms": "An ideal gas at 1 bar, of rigid rotors with PBE0-D3(BJ)'s unscaled harmonic vibrations. The entropy of modes under about 100 cm⁻¹ is damped by Grimme's formula. Only one conformer counts, so entropies and free energies of floppy molecules are rough. All the methods share these terms, and the spin–orbit shift.", "charges_and_bond_orders": "Intrinsic charges and spin populations come from the DFT code's own form of intrinsic atomic orbitals, and bond orders are Wiberg–Mayer indices in similar orbitals.", "spin_orbit_coupling": "Only degenerate radicals' first-order lowering is counted, from their PBE0 orbitals, or for a free atom from the DFT code's built-in PBE atom."}, "check_against_measurements": "On 25 measured binding enthalpies of neutral ligands (mostly CO on transition metals, and amines and ethers on group 13), ωB97M-V is off by a mean of 13 kJ/mol (12%), and misses the marks that were set beforehand. Its changes between like molecules are 52% off, and 23 of the 27 clear ones have the right sign. The other methods' mean errors are PBE0-D3(BJ) 14% (a miss), r²SCAN-D4 17% (a miss), ωB97M(2) 27% (a miss), CCSD(T) 9.9% on 18. CCSD(T)'s leaves out 2 cases with a free Cu atom or opposed spins, withheld by a rule made after this check showed that such values can be far off.", "check_of_the_search": "Of 139 random reactions that were searched again, with 2.5 times the effort and other random starts, 0 of 263 species and 2 of 32 saddles came out over 4 kJ/mol lower. The largest fall in a barrier was 41 kJ/mol (13%). The reaction enthalpies moved by a mean of 0.1 kJ/mol (0.04%). That leaves out 1 whose repeat hadn't ended.", "doubts": ["Some of these results are doubtful; see the notes after them."], "products_less_reactants": {"enthalpy_at_298_K_kJ_per_mol": {"ωB97M-V": 159.8, "PBE0-D3(BJ)": 180.0, "r²SCAN-D4": 219.2, "ωB97M(2)": 198.2, "CCSD(T)": 192.0}, "agreement": "The 5 values agree on its sign. They span 59 kJ/mol, or 37% of ωB97M-V's.", "its_parts_kJ_per_mol": {"ωB97M-V electronic energy": 166.7, "spin–orbit shift": 0.0, "PBE0-D3(BJ) zero-point energy": -9.0, "heating to 298 K": 2.0}, "PBE0-D3(BJ)_entropy_at_298_K_J_per_mol_K": 134, "ωB97M-V_Gibbs_energy_at_1_bar_kJ_per_mol": {"298 K": 120, "500 K": 91, "700 K": 63}, "D3(BJ)_dispersion's_part_of_PBE0's_value_kJ_per_mol": 10.0}, "the_broken_bond_in_PBE0-D3(BJ)": {"ligand": "C2H4", "binds": "by 2 of its 2 possible donor atoms", "distances_Å": {"Cu–C": [1.98, 1.98]}, "sum_of_those_bonds'_orders": 0.81, "ligand's_intrinsic_charge_e": -0.19, "ligand's_Bader_charge_e": -0.07, "electronic_energy_to_part_the_unrelaxed_fragments_kJ_per_mol": 212, "their_relaxation_afterwards_kJ_per_mol": {"the rest": -2, "the ligand": -23}}, "ceilings_on_the_rate": {"method": "A rough ceiling, as no path was searched: the equilibrium constant, times the rate at which the two products would rejoin if every collision of hard spheres 5 Å across did so, and at most kT/h. A barrier to rejoining, a change of spin or the need to line up makes the real rate lower, perhaps by powers of ten. It's the forward rate alone, in the high-pressure limit, so a small molecule at a reactor's pressure can be far slower, and a surface far faster. The rates aren't checked against measurements, and an error of 10 kJ/mol changes one 8-fold at 300 °C. The methods share their entropies, whose error can be tenfold too, and isn't in the spread.", "200 °C": {"log10_of_the_rate_per_s": {"ωB97M-V": -0.6, "PBE0-D3(BJ)": -2.8, "r²SCAN-D4": -7.2, "ωB97M(2)": -4.8, "CCSD(T)": -4.2}, "spread_across_methods_in_powers_of_ten": 6.6, "in_ωB97M-V": {"set_by": "the products' parting", "ΔH_kJ_per_mol": 158, "log10_of_the_prefactor_of_exp(−ΔH/RT)_per_s": 16.8}}, "300 °C": {"log10_of_the_rate_per_s": {"ωB97M-V": 2.5, "PBE0-D3(BJ)": 0.6, "r²SCAN-D4": -2.9, "ωB97M(2)": -1.0, "CCSD(T)": -0.5}, "spread_across_methods_in_powers_of_ten": 5.4, "in_ωB97M-V": {"set_by": "the products' parting", "ΔH_kJ_per_mol": 157, "log10_of_the_prefactor_of_exp(−ΔH/RT)_per_s": 16.8}}, "400 °C": {"log10_of_the_rate_per_s": {"ωB97M-V": 4.6, "PBE0-D3(BJ)": 3.1, "r²SCAN-D4": 0.0, "ωB97M(2)": 1.6, "CCSD(T)": 2.1}, "spread_across_methods_in_powers_of_ten": 4.6, "in_ωB97M-V": {"set_by": "the products' parting", "ΔH_kJ_per_mol": 155, "log10_of_the_prefactor_of_exp(−ΔH/RT)_per_s": 16.7}}}, "species": [{"species": "CuCp(C2H4)", "name": "(cyclopentadienyl)(ethylene)copper", "formula": "C7H9Cu", "spin": "singlet", "starts_relaxed": {"by the learned potential": 48, "by DFT, until clearly higher": 1}, "in_PBE0-D3(BJ)": {"bonds_to_the_centre": [{"ligand": "Cp", "count": 1, "binds": "by 5 of its 5 possible donor atoms", "distances_Å": {"Cu–C": [2.172, 2.177, 2.191, 2.195, 2.196]}, "sum_of_those_bonds'_orders": 0.51, "ligand's_intrinsic_charge_e": -0.79}, {"ligand": "C2H4", "count": 1, "binds": "by 2 of its 2 possible donor atoms", "distances_Å": {"Cu–C": [1.98, 1.98]}, "sum_of_those_bonds'_orders": 0.81, "ligand's_intrinsic_charge_e": -0.19}], "angles_degrees": {"C2H4–Cu–Cp": [179]}, "centre's_charge_e": {"intrinsic": 0.97, "Bader": 0.57}, "dipole_moment_D": 2.05, "highest_filled_level_eV": -5.83, "orbital_gap_eV": 5.08, "zero_point_energy_kJ_per_mol": 359.5, "entropy_at_298_K_J_per_mol_K": 388, "strongest_harmonic_infrared_bands_[cm⁻¹,km/mol]": [[273, 19], [790, 133], [1022, 18], [1035, 21], [1280, 56]], "atoms_Å": "Cu 0.000 0.000 0.000; C 1.874 -1.038 0.484; C 1.922 0.265 1.019; C 1.822 1.189 -0.062; C 1.735 0.452 -1.266; C 1.732 -0.925 -0.928; H 1.932 -1.960 1.042; H 2.028 0.523 2.062; H 1.851 2.265 0.023; H 1.668 0.864 -2.261; H 1.681 -1.747 -1.625; C -1.815 0.608 0.506; C -1.879 -0.600 -0.167; H -2.010 1.541 -0.010; H -1.865 0.644 1.588; H -2.127 -0.635 -1.221; H -1.982 -1.532 0.376"}}, {"species": "CuCp", "name": "(cyclopentadienyl)copper", "formula": "C5H5Cu", "spin": "singlet", "spins_tried": ["singlet", "triplet"], "starts_relaxed": {"by the learned potential": 30, "by DFT, until clearly higher": 2}, "in_PBE0-D3(BJ)": {"bonds_to_the_centre": [{"ligand": "Cp", "count": 1, "binds": "by 5 of its 5 possible donor atoms", "distances_Å": {"Cu–C": [2.158, 2.158, 2.158, 2.159, 2.159]}, "sum_of_those_bonds'_orders": 0.66, "ligand's_intrinsic_charge_e": -0.9}], "centre's_charge_e": {"intrinsic": 0.89, "Bader": 0.54}, "dipole_moment_D": 2.35, "highest_filled_level_eV": -5.68, "orbital_gap_eV": 3.53, "zero_point_energy_kJ_per_mol": 216.4, "entropy_at_298_K_J_per_mol_K": 303, "strongest_harmonic_infrared_bands_[cm⁻¹,km/mol]": [[305, 9], [762, 11], [784, 159], [1019, 61], [3254, 8]], "atoms_Å": "Cu 0.000 0.000 0.000; C 1.941 -0.126 0.936; C 1.049 -1.031 1.579; C 0.610 -1.978 0.611; C 1.230 -1.658 -0.630; C 2.053 -0.514 -0.429; H 2.477 0.681 1.412; H 0.791 -1.030 2.627; H -0.038 -2.820 0.797; H 1.134 -2.216 -1.549; H 2.689 -0.052 -1.169"}}, {"species": "C2H4", "name": "ethylene", "formula": "C2H4", "smiles": "C=C", "spin": "singlet"}], "notes_on_the_results": {"doubts": ["ωB97M-V's reaction energy is 32 kJ/mol below CCSD(T)'s 199 (both electronic), so the main value is unsure."]}, "run_times": ["search over shapes, conformers and spins, with the learned potential OrbMol-v2, 3 runs (6 to 17 atoms): 14 to 113 s each on 4 vCPUs (AMD EPYC).", "PBE0-D3(BJ) relaxations and vibrations, in the DFT code (17 atoms): 134 s on 8 vCPUs (AMD EPYC).", "single points in four functionals, with PBE0's charges and bond orders, in the DFT code (17 atoms): 129 s on 8 vCPUs (AMD EPYC).", "PBE0-D3(BJ) relaxations and vibrations, in the DFT code, 2 runs (6 to 11 atoms): 10 to 204 s each on 4 vCPUs (AMD EPYC).", "single points in four functionals, with PBE0's charges and bond orders, in the DFT code, 2 runs (6 to 11 atoms): 17 to 638 s each on 4 vCPUs (AMD EPYC).", "CCSD(T) in a triple-zeta basis, and MP2 in a quadruple-zeta one, in the DFT code, 2 runs (11 to 17 atoms): 72 to 607 s each on 16 vCPUs (AMD EPYC).", "CCSD(T) in a triple-zeta basis, and MP2 in a quadruple-zeta one, in the DFT code (6 atoms): 5 s on 4 vCPUs (AMD EPYC).", "PBE0-D3(BJ) single points of the two unrelaxed fragments, in the DFT code (11 atoms): 28 s on 4 vCPUs (AMD EPYC)."]}